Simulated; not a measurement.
{"subject": "Diffusion of one Pd adatom at a B step (with a triangular microfacet) of Os(0001)", "series": ["Adatoms at a B step (with a triangular microfacet) of Os(0001), in which the adatom changes", "Pd adatoms at a B step (with a triangular microfacet) of metals' close-packed faces, in which the substrate's metal changes"], "substrate": "The cell has Os₁₀₈ and one adatom, in 8.19 × 19.40 Å at 90°, and is 24.8 Å high. It was cut from the hcp crystal (a = 2.731 Å in r²SCAN+rVV10, and r²SCAN+rVV10's c/a of 1.578), with close-packed rows along x, and its lowest 54 atoms are held. The slab is the vicinal (1 0 -1 8) face, whose straight steps have no kinks and lie only four or five rows apart. The clean slab was relaxed in each semilocal method, also from one random shake, which found nothing lower by over 0.02 eV. No other reconstruction was tried, whatever the real face does.", "method": {"r²SCAN+rVV10": "Plane-wave PAW in the DFT code, with a cutoff of 570 eV (the middle of a smooth one), 4 × 2 k-points shifted off Γ, Gaussian smearing of 0.15 eV extrapolated to zero, and a dipole correction. Sites and saddles were run without spin, unless a test of each found a lower magnetic state. Each site and saddle is converged to 0.03 eV/Å on DFT's own forces, and each saddle's DFT curvature along its path is negative or nearly zero, unless a doubt says otherwise. Forces had an SCF tolerance of 1e-6 eV an atom, which is looser than the default. Each energy had the default, and the program's search for lower electronic states.", "PBEsol": "Converged in the same way at its own lattice constant (-0.1%), with a cutoff of 420 eV. Its points began at r²SCAN+rVV10's, and it had no search of its own for other sites or paths.", "RPBE": "Converged in the same way at its own lattice constant (+1.2%), with a cutoff of 420 eV. Its points began at r²SCAN+rVV10's, and it had no search of its own for other sites or paths.", "search": "The learned potential PET-MAD-S v1.6.0, corrected to this case's 32 r²SCAN+rVV10 points, proposed the structures. From 19 unlike places it found 10 sites and traced 5 paths between sites, and 3 exchanges with one surface atom, of which DFT followed the lowest if it came within about 0.6 eV of the hops. Every energy here is DFT's, but which sites a saddle joins, and the stability of each point in other directions, rest on that corrected potential. An exchange that DFT didn't follow can still end far below the adatom's lowest site.", "left_out": "The energies have no zero-point or thermal part, and no spin–orbit coupling. The cell is neutral, and the surface has no defects but those named."}, "known_errors": ["Against 5 measured barriers along steps, r²SCAN+rVV10's median error is 35% (0.27 eV), and against 10 measured Ehrlich–Schwoebel barriers it is 0.15 eV (120% of their mean size), with 0.68 eV the worst. PBEsol's are 39% and 136%, and RPBE's 30% and 98%. Always guessing the median measured value would err by 18% and 0.05 eV (44%), so both miss our marks. It was noticed afterwards that one measured descent probably counts from a trap at the step's brink. Counted so, r²SCAN+rVV10's median error falls to 0.10 eV (85%), which still misses. Real steps have kinks, at which descent can be easier. On flat faces, mostly of metals, r²SCAN+rVV10's barriers have a median error of 26% against 87 measurements, which misses our mark of 20%.", "Against 26 measured adsorption energies of metal atoms, nearly all on metals, r²SCAN+rVV10's median error is 26% (0.53 eV; always guessing the measured median gives 15%), and it binds too strongly in 21. That misses our mark of 10%.", "A harder search from other starts, begun on another potential, was made for 7 random cases of this sort (1 slower one had not ended, and may do worse). It changed none of 27 barriers by over 0.03 eV, and 1 more had a value in only one of the searches. Rearranged structures are only met by chance, and it met one over 0.1 eV below the usual search's lowest in none of those cases.", "In 4 random cases at steps, one more layer with a finer k-mesh and more vacuum changed barriers by a mean of 0.02 eV (4% of their mean size) and at most 0.05 eV, and adsorption energies by a mean of 0.01 eV (1% or less of their mean size) and at most 0.01 eV. It changed one case's Ehrlich–Schwoebel barriers by more, from +0.09 to -0.06 eV by a hop, and from -0.07 to -0.16 by exchange. Wider terraces weren't tried. "], "meanings": "An adsorption energy is from the clean slab and the free atom, and is negative where the atom binds. The terrace's hop runs along the step, between the first and second rows behind the edge's own. A barrier for descending counts from the lowest site at the brink, or from the terrace's if the brink has none. An Ehrlich–Schwoebel barrier is the descent's saddle less that of the terrace's hop. In an exchange the adatom takes the place of an atom of the edge, and pushes it out to the step's foot. Exchange on the terrace and along the foot isn't covered, though on some (100) faces it is the terrace's easier move.", "energies_eV": {"barrier for hopping on the terrace": {"r²SCAN+rVV10": 0.254, "PBEsol": 0.248, "RPBE": 0.209}, "barrier for hopping along the step's foot": {"r²SCAN+rVV10": 0.527, "PBEsol": 0.58, "RPBE": 0.469}, "barrier for descending by a hop": {"r²SCAN+rVV10": 0.482, "PBEsol": 0.495, "RPBE": 0.415}, "Ehrlich–Schwoebel barrier, by a hop": {"r²SCAN+rVV10": 0.182, "PBEsol": 0.177, "RPBE": 0.122}, "energy at the step's foot, from the terrace": {"r²SCAN+rVV10": -0.646, "PBEsol": -0.699, "RPBE": -0.479}, "adsorption energy at the step's foot": {"r²SCAN+rVV10": -4.98, "PBEsol": -5.014, "RPBE": -3.76}}, "agreement_between_methods": ["The barrier for hopping along the step's foot spans 0.111 eV among these 3 methods, or 21% of their mean size.", "The adsorption energy at the step's foot spans 1.254 eV among these 3 methods, or 27% of their mean size.", "They agree on the sign of each energy that more than one of them gives."], "rates_per_second": {"about": "At 25, 100, 250 and 400 °C, for crossing one copy of that saddle from the site that its barrier counts from, by transition-state theory with no tunnelling or recrossing. Every method takes r²SCAN+rVV10's prefactors, which treat the adatom alone, on a held slab, as a quantum harmonic oscillator. The prefactors haven't been checked against measurements, and an error of 0.1 eV in a barrier changes a rate 49-fold at 25 °C and 5.6-fold at 400 °C.", "hopping on the terrace": {"prefactor": "2.2e12, 2.2e12, 2.2e12, 2.1e12 (from vibrations of 2.3, 2.4 and 5.4 THz at the site, and 2.6 and 5.4 THz across the saddle)", "r²SCAN+rVV10": "1.1e8, 8.0e8, 7.7e9, 2.7e10", "PBEsol": "1.4e8, 9.6e8, 8.8e9, 3.0e10", "RPBE": "6.3e8, 3.2e9, 2.1e10, 5.9e10", "fastest_over_slowest": "5.8, 4.1, 2.7, 2.2"}, "hopping along the step's foot": {"prefactor": "1.1e12, 1.1e12, 1.1e12, 1.1e12 (from vibrations of 1.4, 3.0 and 5.1 THz at the site, and 4.2 and 4.6 THz across the saddle)", "r²SCAN+rVV10": "1.4e3, 8.6e4, 9.4e6, 1.3e8", "PBEsol": "1.8e2, 1.7e4, 2.9e6, 5.1e7", "RPBE": "1.3e4, 5.2e5, 3.4e7, 3.5e8", "fastest_over_slowest": "75, 32, 12, 6.8"}, "descending by a hop": {"prefactor": "1.5e12, 1.5e12, 1.5e12, 1.5e12 (from vibrations of 2.2, 2.2 and 5.6 THz at the site, and 3.1 and 5.6 THz across the saddle)", "r²SCAN+rVV10": "1.1e4, 4.6e5, 3.4e7, 3.7e8", "PBEsol": "6.4e3, 3.1e5, 2.5e7, 2.9e8", "RPBE": "1.4e5, 3.7e6, 1.5e8, 1.2e9", "fastest_over_slowest": "23, 12, 5.9, 4"}}, "sites_and_saddles_in_r²SCAN+rVV10": {"terrace site": {"nearest_neighbours_A": "3 Os at 2.59", "distance_beyond_the_edge's_row_A": -3.8, "height_over_the_edge's_row_A": 2.05, "most_displaced_atom_of_the_slab": "Os, by 0.06 Å", "adatom's_Bader_charge_e": -0.11, "adatom's_Hirshfeld_moment_muB": 0.0, "change_in_the_work_function_eV": -0.27, "atoms_around_the_adatom_A": "Pd 0.00 0.00 0.00; Os -1.40 -0.36 -2.15; Os 1.40 -0.36 -2.15; Os 0.00 2.03 -1.60; Os 0.00 -2.64 -2.68; Os 2.74 1.99 -1.64; Os -2.74 1.99 -1.64; Os 0.00 0.91 -4.01"}, "saddle on the terrace": {"energy_over_the_terrace_site_eV": 0.254, "nearest_neighbours_A": "1 Os at 2.53, 1 Os at 2.54, 1 Os at 3.02", "distance_beyond_the_edge's_row_A": -3.34, "height_over_the_edge's_row_A": 2.12, "most_displaced_atom_of_the_slab": "Os, by 0.04 Å", "adatom's_Bader_charge_e": -0.09, "adatom's_Hirshfeld_moment_muB": 0.0, "change_in_the_work_function_eV": -0.27, "adatom's_rough_share_of_the_motion_along_the_path": 0.98, "atoms_around_the_adatom_A": "Pd 0.00 0.00 0.00; Os 0.58 -0.79 -2.33; Os -0.83 1.59 -1.80; Os 1.89 1.53 -1.79; Os -2.17 -0.77 -2.31; Os 0.55 3.74 -1.33; Os 3.28 -0.78 -2.33"}, "site at the brink": {"energy_over_the_terrace_site_eV": -0.046, "nearest_neighbours_A": "1 Os at 2.59, 2 Os at 2.61", "distance_beyond_the_edge's_row_A": -1.47, "height_over_the_edge's_row_A": 2.1, "most_displaced_atom_of_the_slab": "Os, by 0.03 Å", "adatom's_Bader_charge_e": -0.12, "adatom's_Hirshfeld_moment_muB": 0.0, "change_in_the_work_function_eV": -0.29, "atoms_around_the_adatom_A": "Pd 0.00 0.00 0.00; Os 0.00 1.92 -1.74; Os -1.37 -0.30 -2.20; Os 1.37 -0.30 -2.20; Os -2.74 1.91 -1.72; Os 2.75 1.91 -1.72; Os 0.00 -2.62 -2.73; Os 0.00 0.94 -4.06"}, "saddle of the descent by a hop": {"energy_over_the_terrace_site_eV": 0.437, "nearest_neighbours_A": "2 Os at 2.47", "distance_beyond_the_edge's_row_A": 1.3, "height_over_the_edge's_row_A": 1.56, "most_displaced_atom_of_the_slab": "Os, by 0.10 Å", "adatom's_Bader_charge_e": -0.15, "adatom's_Hirshfeld_moment_muB": 0.0, "change_in_the_work_function_eV": -0.2, "adatom's_rough_share_of_the_motion_along_the_path": 1.0, "atoms_around_the_adatom_A": "Pd 0.00 0.00 0.00; Os -1.46 -0.90 -1.78; Os 1.46 -0.90 -1.78; Os 0.00 0.49 -3.55; Os 0.00 -3.10 -2.29; Os -1.36 2.76 -3.15; Os 1.37 2.76 -3.15"}, "site at the step's foot": {"energy_over_the_terrace_site_eV": -0.646, "nearest_neighbours_A": "1 Os at 2.60, 2 Os at 2.76, 2 Os at 2.77", "distance_beyond_the_edge's_row_A": 2.42, "height_over_the_edge's_row_A": 0.11, "most_displaced_atom_of_the_slab": "Os, by 0.04 Å", "adatom's_Bader_charge_e": -0.14, "adatom's_Hirshfeld_moment_muB": 0.0, "change_in_the_work_function_eV": -0.08, "atoms_around_the_adatom_A": "Pd 0.00 0.00 0.00; Os 0.00 -0.95 -2.42; Os 1.37 1.35 -1.98; Os -1.37 1.35 -1.98; Os 1.37 -2.32 -0.64; Os -1.37 -2.32 -0.64; Os 2.74 -0.93 -2.40; Os -2.75 -0.93 -2.40; Os 0.00 3.68 -1.48"}, "saddle along the step's foot": {"energy_over_the_terrace_site_eV": -0.119, "nearest_neighbours_A": "1 Os at 2.52, 1 Os at 2.53, 2 Os at 2.98", "distance_beyond_the_edge's_row_A": 2.47, "height_over_the_edge's_row_A": 0.2, "most_displaced_atom_of_the_slab": "Os, by 0.06 Å", "adatom's_Bader_charge_e": -0.07, "adatom's_Hirshfeld_moment_muB": 0.0, "change_in_the_work_function_eV": -0.11, "adatom's_rough_share_of_the_motion_along_the_path": 0.98, "atoms_around_the_adatom_A": "Pd 0.00 0.00 0.00; Os 0.00 1.34 -2.13; Os 0.00 -2.42 -0.73; Os -1.37 -0.95 -2.46; Os 1.37 -0.95 -2.46; Os 2.73 1.32 -2.09; Os -2.73 1.32 -2.09; Os -2.73 -2.38 -0.73; Os 2.73 -2.38 -0.73"}}, "clean_surface": {"work_function_eV": {"r²SCAN+rVV10": 5.12, "PBEsol": 5.12, "RPBE": 4.86}}, "free_atom": {"moment_muB": {"r²SCAN+rVV10": 0.0, "PBEsol": 0.0, "RPBE": 0.0}}, "run_times": ["r²SCAN+rVV10 relaxation of a bulk metal in the DFT code (2 atoms): 18 s on 8 vCPUs (AMD EPYC).", "r²SCAN+rVV10 relaxation of a clean slab (108 atoms): 79 s on one H100.", "search for sites and paths on the learned potential PET-MAD-S v1.6.0 (109 atoms): 841 s on 8 vCPUs (AMD EPYC).", "r²SCAN+rVV10 single points that steer the search in the DFT code, 6 runs (109 atoms): 26 to 39 s each on one H100.", "search for sites and paths on the learned potential PET-MAD-S v1.6.0, corrected to the DFT points so far, 3 runs (109 atoms): 281 to 405 s each on 8 vCPUs (AMD EPYC, Intel Xeon).", "r²SCAN+rVV10 points that settle a minimum, and its search for lower states, in the DFT code, 3 runs (109 atoms): 95 to 123 s each on one H100.", "r²SCAN+rVV10 points that settle a saddle, and its search for lower states, in the DFT code, 3 runs (109 atoms): 102 to 118 s each on one H100.", "r²SCAN+rVV10 single point of a clean slab, with the search for lower states, in the DFT code (108 atoms): 69 s on one H100.", "r²SCAN+rVV10 states of a free atom in the DFT code (1 atoms): 141 s on 8 vCPUs (AMD EPYC).", "r²SCAN+rVV10 single points for the adatom's vibrations in the DFT code, 6 runs (109 atoms): 36 to 49 s each on one H100.", "PBEsol relaxation of a bulk metal in the DFT code (2 atoms): 9 s on 8 vCPUs (AMD EPYC).", "PBEsol relaxation of a clean slab, 2 runs (108 atoms): 11 to 28 s each on one H100.", "PBEsol single point of a clean slab, with the search for lower states, in the DFT code (108 atoms): 27 s on one H100.", "PBEsol states of a free atom in the DFT code (1 atoms): 14 s on 8 vCPUs (AMD EPYC).", "PBEsol points that settle a minimum, and its search for lower states, in the DFT code, 3 runs (109 atoms): 38 to 41 s each on one H100.", "PBEsol points that settle a saddle, and its search for lower states, in the DFT code, 3 runs (109 atoms): 39 to 43 s each on one H100.", "RPBE relaxation of a bulk metal in the DFT code (2 atoms): 9 s on 8 vCPUs (AMD EPYC).", "RPBE relaxation of a clean slab, 2 runs (108 atoms): 10 to 28 s each on one H100.", "RPBE single point of a clean slab, with the search for lower states, in the DFT code (108 atoms): 32 s on one H100.", "RPBE states of a free atom in the DFT code (1 atoms): 18 s on 8 vCPUs (AMD EPYC).", "RPBE points that settle a minimum, and its search for lower states, in the DFT code, 3 runs (109 atoms): 37 to 53 s each on one H100.", "RPBE points that settle a saddle, and its search for lower states, in the DFT code, 3 runs (109 atoms): 39 to 45 s each on one H100."]}